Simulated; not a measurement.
{"formula": "BaHfSi3O9", "space_group": "P-6c2", "property": "point defect", "of": {"defect": "Hf on Ba's site"}, "method": {"name": "r²SCAN supercell at one k-point, searched from several starting structures in PBEsol, corrected for its size, and set against HSE06's band edges", "program": "VASP 6.6.1, with our DFT code for the band edges and the permittivity, and pydefect 0.10.1 for the correction", "known_error": "This sort of defect wasn't checked systematically, but donors' levels deeper than 0.1 eV were 0.4 eV from measured ones on average, and anion vacancies' 0.6 eV; formation energies were 0.5 eV off for Schottky and Frenkel pairs, nearly all in halides, and a like calculation of neutral oxygen vacancies was 0.8 eV off."}, "notes": ["Charges from +2 to −4 were calculated, in a supercell of 84 atoms whose images lie 10.0 Å apart. There, at one mean-value k-point, away from Γ, VASP relaxed 32 defect structures with PBEsol, and then, with r²SCAN, the best at each charge that the defect held. A relaxation stops, often at its first step in the second functional, once it is predicted to gain under 4 meV more in the first or 8 meV in the second, and that gain is counted. One that runs out of steps may have up to 50 meV left. The size correction (after Kumagai and Oba) uses a static permittivity of 8.5 to 8.9 by axis.", "Where Hf has a partly filled d or f shell, its levels are less sure, since r²SCAN misplaces such a shell.", "Only the nearest neighbours are listed, so longer bonds may be left out.", "The remaining notes are on the crystal's structure and ground state.", "The gap in r²SCAN is typically 20 to 30% too narrow, by our tests."], "caution": "Some of these results are doubtful; see the notes after them.", "structure": {"cell": {"a": 6.772, "c": 10.021}, "sites": [["Ba", "2a", 0, 0, 0], ["Hf", "2c", "1/3", "2/3", 0], ["Si", "6k", 0.4443, 0.0529, 0.25], ["O", "6k", 0.4202, 0.2827, 0.25], ["O", "12l", 0.0869, 0.4081, 0.1165]], "relaxed_in": "r²SCAN", "starting_structure": "a calculated one from the Materials Project"}, "values": {"stable_charges": null, "transition_levels": null, "formation_energy_with_fermi_level_at_valence_band_top_eV": null, "formation_energy_with_fermi_level_in_mid_gap_eV": null}, "ground_state": {"method": "r²SCAN", "program": "our DFT code", "energy_above_hull_meV_per_atom": 0, "magnetic_order": "none"}, "notes_on_the_results": {"notes": ["The band edges are HSE06's, by our DFT code, 6.5 eV apart. Aligned by the mean electrostatic potential, HSE06's valence-band top lies 0.81 eV below r²SCAN's, and its conduction-band bottom 0.36 eV above r²SCAN's, whose gap is 5.31 eV with the supercell's settings. These values leave out spin–orbit coupling, which hardly changes the ground state's gap. Unless it is said below, a deep level stays put while those edges move, so its depth changes by that edge's shift.", "The defect's levels aren't settled, since at a charge of −4 the whole cell rearranged. Started from the same rearrangement, the perfect supercell gains nothing that matters in PBEsol, so the rearrangement is the defect's own, and reaches too far for this cell.", "The study goes on without counting those runs of the defect, so none of the numbers below is settled. That leaves no calculated state at a charge of −4, though one there may be stable. It may lie far lower, so any formation energy below may be far too high, and any charge beyond those that were calculated is a guess. As the Fermi level rises through the gap, the defect's charge goes from +2 to +1, then 0, then −2. (+2/+1) lies 3.88 eV above the valence-band top and 2.59 eV below the conduction-band bottom. (+1/0) lies 4.66 eV above the valence-band top and 1.82 eV below the conduction-band bottom. (0/−2) lies 5.32 eV above the valence-band top and 1.15 eV below the conduction-band bottom. It takes more than one electron at once (negative U), and there the charge −1 lies 0.55 eV higher.", "At a charge of +2, it has 6 O at 2.21 to 2.25 Å, where Ba had 6 O at 2.78 Å. At a charge of +1, with one unpaired electron and 93% of the atoms' spin on one Hf, it has 6 O at 2.36 Å, where Ba had 6 O at 2.78 Å. At a charge of 0, it has 5 O at 1.77 to 2.95 Å, where Ba had 6 O at 2.78 Å (of which 2 O are now 3.15 to 3.20 Å away), and lies 0.9 Å off the site, and one O atom has moved 2.2 Å off its site. At a charge of −2, it has 4 O at 1.88 to 2.27 Å, where Ba had 6 O at 2.78 Å (of which 3 O are now 3.95 to 4.52 Å away), and lies 1.9 Å off the site, and one O atom has moved 2.2 Å off its site.", "Formation energy, not settled: 3.20 eV with the Fermi level in mid-gap (−3.28 eV at the valence-band top and 2.96 eV at the conduction-band bottom), under the conditions of growth that favour the defect most, with chemical potentials, counted from the elements at 0 K, of −2.58 eV for Hf and −3.02 eV for Ba, in equilibrium with elemental Si, solid HfSiO₄ from the Materials Project and solid SiO₂ from the Materials Project. Under the conditions that favour it least, it costs 4.11 eV more. Where the energy is below zero, the defect would form until it had moved the Fermi level.", "At a charge of +1 the defect can capture a hole from the valence-band top, which frees 3.88 eV. Its luminescence isn't settled, since its levels aren't, so these numbers are only for information. The atoms then move, by 2.8 amu^½ Å in mass-weighted distance, and give 1.38 eV to phonons, so the emission peaks at 2.50 eV. Of that relaxation, 0.52 eV is the correction for the cell's size, mostly for the ions' polarisation beyond it. The motion and its forces are only those within the cell. By the forces that set off that motion, the phonons' mean energy is 64 meV, and so the Huang–Rhys factor is 22. That makes the band 0.70 eV wide at half its height in the cold, and 0.76 eV at 300 K. The two states' parabolas cross 1.1 eV up, which is the classical barrier to capture without light. Any error in HSE06's gap passes into these energies.", "These further numbers aren't settled. A state at a charge of −4 isn't counted, since the whole cell rearranged. If it is counted, then by r²SCAN's own states, at +2, +1, 0, −1, −2, −3 and −4, the uncounted state at a charge of −4 misses being stable by 1.45 eV."]}, "run_times": {"this_property": ["Our DFT code, r²SCAN single point (28 atoms, 48 k-points): 12 s on 4 vCPUs (AMD EPYC 9R45).", "Our DFT code, HSE06 single point with band energies (28 atoms, 18 k-points, bands at 1 k-point): 69 s on 16 vCPUs (AMD EPYC).", "Our DFT code, r²SCAN single point with band energies (28 atoms, 75 k-points, bands at 4 k-points): 25 s on 4 vCPUs (AMD EPYC).", "Our DFT code, r²SCAN DFPT Γ-point phonons, permittivity and Born charges with their ground state (28 atoms, 48 k-points, further k-points of its own for the field's response): 93 s on 16 vCPUs (AMD EPYC).", "pydefect, finite-size charge corrections, 34 runs: 2 to 4 s each on 4 vCPUs, summing to 83 s.", "Its runs, timed or not, include those on the perfect crystal, and any on an element, but not those behind its hull of competing phases."]}}